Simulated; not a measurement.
{"formula": "SrCaTi2N4", "space_group": "P4mm", "property": "Pockels effect", "method": {"name": "r²SCAN perturbation theory for χ⁽²⁾, the Raman tensors, the Born charges and the vibrations at Γ, in a clamped cell at 0 K and at low optical frequency", "program": "The DFT code, with our own scripts for combining those by Veithen, Gonze and Ghosez's formula", "known_error": "In our tests on three crystals whose gaps in r²SCAN are under 1.5 eV, CdSe's r was 0.9 times the measured one, GaAs's 1.4 times, and CuCl's had the wrong sign."}, "notes": ["r is in Voigt's notation, with x, y and z along a, b and c. Symmetry gives the entries that aren't listed, and all change sign in the inverted crystal.", "Each largest value is over all polarisations of the light and directions of the field. The field's sense, which isn't given, is the one that makes r positive, and its parts' signs follow that.", "A field E changes the refractive index n by −n³rE/2.", "The remaining notes are on the crystal's structure and ground state.", "The gap in r²SCAN is typically 20 to 30% too narrow, by our tests."], "structure": {"cell": {"a": 3.834, "c": 7.605}, "sites": [["Sr", "1a", 0, 0, 0], ["Ca", "1b", 0.5, 0.5, 0.3117], ["Ti", "1a", 0, 0, 0.5708], ["Ti", "1b", 0.5, 0.5, 0.7496], ["N", "1a", 0, 0, 0.3311], ["N", "1b", 0.5, 0.5, 0.9914], ["N", "2c", 0.5, 0, 0.6618]], "relaxed_in": "r²SCAN", "starting_structure": "a calculated one from the Open Quantum Materials Database"}, "values": {"largest_r_pm_per_V": 1.04, "largest_n3r_pm_per_V": 20.2, "largest_n3r_over_the_permittivity_along_the_field_pm_per_V": 0.63, "of_the_largest_r": {"light_polarised": "at θ = 46° from z, at any φ", "field": "at θ = 82° from z and at the light's φ", "electrons_part_pm_per_V": 0.34, "ions_part_pm_per_V": 0.7, "clamped_permittivity_along_the_field": 34.0, "vibrations_that_give_most": [{"frequency_cm-1": 114, "part_pm_per_V": 0.64, "kinetic_energy": "59% on Ca, 21% on N and 16% on Ti"}, {"frequency_cm-1": 448, "part_pm_per_V": 0.24, "kinetic_energy": "68% on N and 32% on Ti"}, {"frequency_cm-1": 292, "part_pm_per_V": 0.22, "kinetic_energy": "74% on N and 24% on Ti"}]}, "of_the_largest_n3r_over_the_permittivity": {"light_polarised": "at θ = 52° from z, at any φ", "field": "at θ = 51° from z and at the light's φ", "refractive_index": 2.702, "r_pm_per_V": 0.89, "electrons_part_pm_per_V": 0.36, "ions_part_pm_per_V": 0.53, "clamped_permittivity_along_the_field": 28.2, "vibrations_that_give_most": [{"frequency_cm-1": 114, "part_pm_per_V": 0.48, "kinetic_energy": "59% on Ca, 21% on N and 16% on Ti"}, {"frequency_cm-1": 176, "part_pm_per_V": 0.31, "kinetic_energy": "51% on Sr, 25% on N and 20% on Ti"}]}, "r_pm_per_V": {"r51": -1.03, "r13": -0.34, "r33": 0.05}, "electrons_parts_pm_per_V": {"r51": -0.31, "r13": -0.28, "r33": -0.07}, "ions_parts_pm_per_V": {"r51": -0.71, "r13": -0.06, "r33": 0.12}, "refractive_indices_for_light_polarised": {"across c": 2.763, "along c": 2.61}}, "ground_state": {"method": "r²SCAN", "program": "dft", "energy_above_hull_meV_per_atom": 10, "magnetic_order": "none"}, "notes_on_the_results": {"notes": ["The electrons' response keeps r²SCAN's own gap, which is about 1.2 eV on its k-mesh, though a mesh can miss the band edges. The cell is clamped, as above its acoustic resonances, so the part that a piezoelectric strain adds is left out.", "The product n³r is largest for about the same light and field as r."]}, "run_times": {"this_property": ["r²SCAN DFPT Raman tensors and χ⁽²⁾ with their ground state (8 atoms, 108 k-points, 726-point k-mesh for the density and further k-points of its own for the field's response): 3.7 min on 16 vCPUs (Intel Xeon).", "r²SCAN DFPT Γ-point phonons, permittivity and Born charges with their ground state (8 atoms, 192 k-points, further k-points of its own for the field's response): 24 s on 16 vCPUs (AMD EPYC).", "Together these used 65 vCPU-minutes."]}}